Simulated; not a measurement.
{"formula": "Zr2Pd2InBi", "space_group": "I-42d", "property": "second-order optical susceptibility", "method": {"name": "r²SCAN perturbation theory to third order, for the electrons at low frequency with the ions held", "program": "The DFT code, with our own scripts for the figures over directions", "known_error": "The error of these figures isn't known, since our tests against measurement counted no such run."}, "notes": ["The response has local fields but no excitons, and keeps r²SCAN's own gap, which is about 0.5 eV on its k-mesh, though a mesh can miss the band edges.", "A direction in square brackets is a lattice vector's.", "If spin–orbit coupling, which this response leaves out, makes the real gap narrower than r²SCAN's is without it, the electrons' response is probably larger, and if it closes or inverts the gap these values don't hold.", "The remaining notes are on the crystal's structure and ground state.", "Without spin–orbit coupling, the gap in r²SCAN of a compound of Pb, Bi or Po can be far wider than the real one, as it is in PbTe and Bi₂Te₃."], "caution": "Some of these results are doubtful; see the notes after them.", "structure": {"cell": {"a": 6.414, "c": 12.87}, "sites": [["Zr", "8c", 0, 0, 0.2447], ["Pd", "8d", 0.247, 0.25, 0.125], ["In", "4a", 0, 0, 0], ["Bi", "4b", 0, 0, 0.5]], "relaxed_in": "r²SCAN", "starting_structure": "a calculated one from the Open Quantum Materials Database"}, "values": {"powder_d_pm_per_V": null, "largest_d_with_pump_and_harmonic_polarised_alike_pm_per_V": null}, "ground_state": {"method": "r²SCAN", "program": "dft", "energy_above_hull_meV_per_atom": 0, "magnetic_order": "none"}, "notes_on_the_results": {"notes": ["This run failed a check, so its figures are only in these notes, as calculated, and aren't given as values. In r²SCAN the least direct gap is only 0.50 eV, under our limit of 0.7 eV, below which a response of third order depends strongly on the gap, and may not be converged.", "d = χ⁽²⁾/2 in pm/V, with x, y and z along a, b and c: d₁₄ = +395, and symmetry gives the rest.", "Kurtz and Perry's root mean square over orientations, as for a powder, is 334 pm/V. With the pump and its harmonic polarised alike, d reaches 456 pm/V, along [221].", "The electrons' refractive index at low frequency is 4.565 for light polarised across c and 4.580 along it. Miller's ratio, the powder's d over the cube of the mean susceptibility of 19.9, is 0.042 pm/V. The run bounds its own numerical error at 0.33 pm/V in an entry of d."]}, "run_times": {"this_property": ["r²SCAN DFPT Raman tensors and χ⁽²⁾ with their ground state (12 atoms, 4×4×4 k-mesh, 10×10×10 k-mesh for the density and further k-points of its own for the field's response): 13 min on 16 vCPUs (Intel Xeon)."]}}